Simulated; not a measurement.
{"formula": "K2Pd3US6", "space_group": "Fmmm", "property": "dielectric response", "method": {"name": "PBEsol+U (U = 4 eV on uranium) perturbation theory, at 0 K, in its magnetic order", "program": "dft", "known_error": "In our tests of PBEsol on magnetic insulators, nearly all with a U, the electronic permittivity was typically 17% above the measured one (17 crystals, whose mean errors ran from 5 to 40%), and the static one typically 15% off, mostly too high, and at worst by about 43% (19, many measured at room temperature)."}, "notes": ["The indices and the reflectance, at normal incidence, hold well below the gap and above the vibrations, and the polarisability is by Clausius and Mossotti's relation. A single permittivity is a mean over directions, and the single index and the reflectance follow from the mean electronic permittivity. The principal indices are listed lowest first, and the birefringence is their spread.", "Tensors have x along a and y in the plane of a and b, and a Born tensor is that of the atom at its site's listed position, with a row for each direction of the field. An element's sites are numbered in the structure's order.", "The listed frequencies are harmonic, at Γ and transverse, with each degenerate set given once. Stability away from Γ wasn't calculated.", "The remaining notes are on the crystal's structure and ground state.", "A partly filled 5f shell has several states in r²SCAN, and a calculation can end in one that is up to 0.1 eV per atom above the lowest, with another gap and another ranking of the magnetic orders.", "The ground state's moments on uranium are the spins alone, without the orbital moments that spin–orbit coupling brings. The real moments on uranium, and their order, may be quite different, or they may vanish.", "r²SCAN puts the filled 5f levels of uranium too high and the empty ones too low, so the real gap may be much wider than r²SCAN's.", "r²SCAN can choose the wrong magnetic order, or give one to a crystal that really has none."], "caution": "Some of these results are doubtful; see the notes after them.", "values": {"static_permittivity": 17.6, "electronic_permittivity": 7.05, "ionic_permittivity": 10.5, "refractive_index": 2.66, "principal_refractive_indices": [2.18, 2.855, 2.874], "birefringence": 0.694, "reflectance_below_the_gap": 0.205, "electronic_polarisability_Å3_per_formula_unit": 45.2, "static_permittivity_tensor": [[22.4, 0, 0], [0, 14.6, 0], [0, 0, 15.7]], "electronic_permittivity_tensor": [[8.26, 0, 0], [0, 4.75, 0], [0, 0, 8.15]], "born_charges_e": [{"site": "K1", "mean": 1.53, "tensor": [[1.2, 0, 0], [0, 2.0, 0], [0, 0, 1.4]]}, {"site": "K2", "mean": 1.52, "tensor": [[1.48, 0, 0], [0, 1.72, 0], [0, 0, 1.37]]}, {"site": "Pd1", "mean": -0.14, "tensor": [[-0.36, 0, 0], [0, 0.05, 0], [0, 0, -0.11]]}, {"site": "Pd2", "mean": -0.16, "tensor": [[-0.12, 0, -0.22], [0, 0, 0], [-0.23, 0, -0.37]]}, {"site": "U", "mean": 4.51, "tensor": [[6.28, 0, 0], [0, 0.94, 0], [0, 0, 6.32]]}, {"site": "S1", "mean": -1.23, "tensor": [[-1.1, 0, 0], [0, -0.83, -0.05], [0, -0.22, -1.75]]}, {"site": "S2", "mean": -1.16, "tensor": [[-1.53, 0.2, -0.31], [0.06, -0.76, 0.09], [-0.32, 0.08, -1.19]]}], "infrared_active_frequencies_cm-1": [32, 42, 56, 79, 87, 90, 91, 98, 107, 119, 121, 127, 130, 147, 211, 219, 250, 255, 272, 286, 295, 307, 311, 311, 328, 333, 338, 348], "permittivity_that_each_adds": [3.36, 2.69, 1.35, 0.05, 0.32, 0.05, 0.14, 0.06, 0.83, 0.37, 0.44, 0.04, 0.11, 0.02, 0.0, 0.0, 0.3, 0.27, 0.0, 0.0, 0.0, 0.05, 0.0, 0.05, 0.0, 0.0, 0.0, 0.04], "other_optical_frequencies_cm-1": [40, 41, 45, 47, 48, 52, 59, 63, 71, 93, 98, 100, 100, 112, 114, 115, 129, 134, 140, 207, 209, 220, 234, 244, 247, 255, 272, 274, 276, 294, 294, 299, 300, 302, 308, 311, 329, 329, 330, 335, 348], "highest_polar_longitudinal_frequency_cm-1": 353}, "structure": {"cell": {"a": 9.78, "b": 14.157, "c": 16.828}, "sites": [["K", "8f", 0.25, 0.25, 0.25], ["K", "8h", 0, 0.206, 0], ["Pd", "8g", 0.3242, 0, 0], ["Pd", "16n", 0.1611, 0, 0.1578], ["U", "8i", 0, 0, 0.3318], ["S", "16m", 0, 0.114, 0.1996], ["S", "32p", 0.1919, 0.1143, 0.3989]], "relaxed_in": "r²SCAN", "starting_structure": "a measured one from the Crystallography Open Database"}, "ground_state": {"method": "r²SCAN", "program": "dft", "energy_above_hull_meV_per_atom": 0, "magnetic_order": "ferromagnetic", "kind_of_order_is_decided_in_this_method": false}, "notes_on_the_results": {"notes": ["In r²SCAN the gap is under 0.3 eV, so the crystal was relaxed again in PBEsol+U, with a U of 4 eV on uranium. These results are for that crystal, and the structure that is given is the one from which it began. The new cell is 2.8% smaller, and its gap on the k-mesh is 1.01 eV.", "The least direct gap is only 1.12 eV in PBEsol+U, whose gaps are usually too narrow, so the electronic permittivity and the figures that grow with it may be too large. In our tests r²SCAN's ε∞ was 7% above measurement in GaAs, but 29% in Cu₂O, whose band edge has d states.", "Of the 10.5 that the ions add to the mean permittivity, 3.36 comes from the vibration at 32 cm⁻¹ (kinetic energy 95% K), 2.69 from that at 42 cm⁻¹ (95% K) and 1.35 from that at 56 cm⁻¹ (94% K). The polar vibrations' mean frequency, weighted by what each adds and taken over inverse squares, is 44 cm⁻¹.", "The lowest optical vibration's kinetic energy is 95% K, and the highest one's 100% S.", "Spin–orbit coupling closes the gap in r²SCAN, so these values, which leave it out, may be far off.", "With so narrow a gap the electronic permittivity can be far off.", "The structure's symmetry forbids piezoelectricity.", "The remaining notes are on the crystal's structure and ground state.", "The magnetic order is undecided, since the lowest states are too close to rank with confidence."]}, "run_times": {"this_property": ["PBEsol+U single point, 4 runs (24 atoms, spin-polarised): from 66 s (16 k-points, light settings) to 1.7 min (3×3×3 k-mesh) on 4 vCPUs (Intel Xeon), summing to 5.6 min.", "PBEsol+U single point (24 atoms, 72 k-points, spin-polarised): 45 s on 16 vCPUs (Intel Xeon).", "PBEsol+U search for the lowest filling of the orbitals, 2 runs (24 atoms, spin-polarised, light settings): 42 s (9 k-points) and 3.0 min (4 k-points) on 4 vCPUs (Intel Xeon).", "PBEsol+U relaxation (24 atoms, 3×3×3 k-mesh, spin-polarised, 10 steps): 3.4 min on 16 vCPUs (Intel Xeon).", "PBEsol+U single point with band energies, 3 runs (24 atoms, 72 k-points, spin-polarised): from 53 s (bands at 11 k-points) to 79 s (bands at 33 k-points) on 16 vCPUs (Intel Xeon), summing to 3.4 min.", "PBEsol+U DFPT Γ-point phonons, permittivity and Born charges with their ground state (24 atoms, 45 k-points, 192-point k-mesh for the field's response in a reduced basis, spin-polarised): 66 min on 32 vCPUs (Intel Xeon).", "PBEsol+U DFPT Γ-point phonons with their ground state (24 atoms, 189 k-points, spin-polarised): 3.7 h on 32 vCPUs (Intel Xeon).", "Together these used 157 vCPU-hours."]}}